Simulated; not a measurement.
{"material": "Al₀.₂₅Ga₀.₇₅As/Ge on GaAs(110)", "family": "junctions between semiconductors of different families", "design": {"substrate": "GaAs", "face": "110", "first": "Al0.25Ga0.75As", "second": "Ge"}, "junction": "Al₀.₂₅Ga₀.₇₅As/Ge on GaAs(110)", "substrate": "GaAs", "face": "110", "method": "VASP. Each layer is strained to the substrate's lattice and relaxed in r²SCAN+rVV10. Its band edges are HSE06's, plus the shift that spin–orbit coupling gives the valence edge in r²SCAN. A superlattice of the two, relaxed in r²SCAN, lines them up. An alloy's conduction edge is the centre of its lowest unfolded valley. Its valence edge comes from the centre of its cell's three top levels, split again by the standard three-band formula, with its parents' calculated splitting under this strain and the cell's own strength of spin–orbit coupling.", "check_against_measurements": {"summary": "Against 14 measured junctions between families, the barrier for holes missed by 0.38 eV on average and by up to 0.75. Ten have germanium or its tin alloy as one side, six of them from one laboratory, and all ten steps came out too large in size. Only two join a III–V to a II–VI, and both came out about 0.2 eV too small. The other two, with silicon and copper chloride, came out 0.6 eV too small, and silicon-rich layers were left out of these rules after that was seen. Ten were measured on (001), where the offset depends on the interface's make-up, and all were calculated on (110). Barriers for electrons missed by 0.34 on average, their changes were no better than predicting none, and the gaps weren't scored.", "properties": {"barrier for holes": {"bar": "missed, with values 0.38 eV off on average against a bar of 0.34, though its error in a change is 0.17 where predicting no change has 0.49", "least_change_taken_as_resolved": "0.65 eV"}}, "failed": {"barrier for electrons": "an error in a change of 0.34 eV, against a bar of 0.17 and 0.33 for predicting no change"}}, "limits": "The atoms are at rest and the interfaces abrupt. Each layer is taken as coherent and uniform, whether or not it could be grown so. This method's gaps are mostly too small, by up to about 0.3 eV in cubic III–V compounds, 0.5 in cubic II–VI ones and 0.9 in ZnO, so it can close a narrow gap that is really open. Real interfaces between families mix and dope each other, which is left out. Against the centre of the top levels in cells of 256 atoms, in r²SCAN without spin–orbit coupling, an alloy's valence edge was mostly within 0.04 eV, but up to 0.12 too low in alloys of very unlike anions, whose highest, partly localised level lay up to 0.18 above it. The small cell also mixes the valleys, so the conduction edge can lie 0.3 eV above the cell's lowest level, and is then uncertain by about 0.1.", "definition": "A barrier is the step in energy that a carrier meets in passing from the first layer into the second, as the mean of the superlattice's two interfaces. For electrons it is the second layer's conduction edge less the first's, and for holes the first layer's valence edge less the second's.", "barriers_eV": {"HSE06": {"electrons": -0.177, "holes": -0.745}, "HSE06 with spin–orbit coupling": {"electrons": -0.177, "holes": -0.737}}, "alignment_as_calculated": "of type I, with both carriers in the second layer, though its smaller barrier is near enough to zero for the method's error to change the type", "first_layer": {"material": "Al0.25Ga0.75As", "cell": "one special quasirandom structure of 32 atoms", "unstrained_a_by_Vegards_law_A": 5.655, "mean_strain_in_plane_percent": -0.07, "strain_along_growth_axis_percent": 0.03, "mean_tensile_stress_in_plane_GPa": -0.1, "mean_bond_lengths_A": {"Al–As": 2.447, "Ga–As": 2.448}, "band_gap_eV": {"HSE06": 1.728, "HSE06 with spin–orbit coupling": 1.624}, "HSE06_valleys_above_conduction_edge_eV": {"Γ": [0.0], "L": [0.25, 0.25, 0.25, 0.26], "X": [0.33, 0.33, 0.32], "Δ": [0.34, 0.34, 0.33]}, "splitting_of_top_two_valence_bands_from_its_parents_under_this_strain_eV": 0.006, "small_cells_own_highest_level_above_the_valence_edge_eV": -0.0, "structure_before_relaxing": {"cell_A": [[7.992, 0.0, 0.0], [0.0, 11.302, 0.0], [0.0, 0.0, 8.001]], "symbols": ["Al", "As", "Al", "As", "Ga", "As", "Ga", "As", "Ga", "As", "Al", "As", "Ga", "As", "Ga", "As", "Ga", "As", "Al", "As", "Ga", "As", "Ga", "As", "Ga", "As", "Ga", "As", "Ga", "As", "Ga", "As"], "positions_A": [[0.0, 0.0, 1.0], [0.0, 1.413, 3.0], [1.998, 2.826, 3.0], [1.998, 4.238, 1.0], [0.0, 0.0, 5.0], [0.0, 1.413, 7.001], [1.998, 2.826, 7.001], [1.998, 4.238, 5.0], [0.0, 5.651, 1.0], [0.0, 7.064, 3.0], [1.998, 8.476, 3.0], [1.998, 9.889, 1.0], [0.0, 5.651, 5.0], [0.0, 7.064, 7.001], [1.998, 8.476, 7.001], [1.998, 9.889, 5.0], [3.996, 0.0, 1.0], [3.996, 1.413, 3.0], [5.994, 2.826, 3.0], [5.994, 4.238, 1.0], [3.996, 0.0, 5.0], [3.996, 1.413, 7.001], [5.994, 2.826, 7.001], [5.994, 4.238, 5.0], [3.996, 5.651, 1.0], [3.996, 7.064, 3.0], [5.994, 8.476, 3.0], [5.994, 9.889, 1.0], [3.996, 5.651, 5.0], [3.996, 7.064, 7.001], [5.994, 8.476, 7.001], [5.994, 9.889, 5.0]]}, "structure_after_relaxing": {"cell_A": [[7.992, 0.0, 0.0], [0.0, 11.302, 0.0], [0.0, 0.0, 8.0]], "symbols": ["Al", "As", "Al", "As", "Ga", "As", "Ga", "As", "Ga", "As", "Al", "As", "Ga", "As", "Ga", "As", "Ga", "As", "Al", "As", "Ga", "As", "Ga", "As", "Ga", "As", "Ga", "As", "Ga", "As", "Ga", "As"], "positions_A": [[0.001, 0.0, 1.0], [0.0, 1.413, 2.999], [1.997, 2.823, 3.001], [1.998, 4.238, 1.001], [-0.0, 0.001, 5.003], [-0.001, 1.414, 7.002], [1.998, 2.829, 6.998], [1.999, 4.239, 4.998], [-0.002, 5.652, 0.997], [0.001, 7.064, 3.0], [2.0, 8.476, 2.999], [1.997, 9.888, 1.0], [-0.002, 5.652, 5.003], [-0.0, 7.067, 7.0], [1.999, 8.477, 7.0], [1.998, 9.887, 4.999], [3.996, -0.003, 0.998], [3.996, 1.413, 3.0], [5.995, 2.823, 3.001], [5.994, 4.236, 1.001], [3.996, -0.001, 5.002], [3.997, 1.415, 7.0], [5.994, 2.83, 6.998], [5.993, 4.238, 4.999], [3.997, 5.653, 0.997], [3.994, 7.062, 3.001], [5.992, 8.473, 3.0], [5.996, 9.888, 0.999], [3.997, 5.652, 5.003], [3.996, 7.065, 6.999], [5.992, 8.475, 7.0], [5.994, 9.887, 5.001]]}}, "second_layer": {"material": "Ge", "cell": "four atoms", "unstrained_a_by_Vegards_law_A": 5.65, "mean_strain_in_plane_percent": 0.02, "strain_along_growth_axis_percent": 0.04, "mean_tensile_stress_in_plane_GPa": -0.0, "mean_bond_lengths_A": {"Ge–Ge": 2.447}, "band_gap_eV": {"HSE06": 0.806, "HSE06 with spin–orbit coupling": 0.711}, "HSE06_valleys_above_conduction_edge_eV": {"L": [0.0, 0.0, -0.0, -0.0], "Γ": [0.08], "Δ": [0.24, 0.24, 0.24], "X": [0.44, 0.44, 0.44]}, "r2SCAN_splitting_of_top_two_valence_bands_eV": 0.002, "structure_before_relaxing": {"cell_A": [[3.996, 0.0, 0.0], [0.0, 5.651, 0.0], [0.0, 0.0, 3.995]], "symbols": ["Ge", "Ge", "Ge", "Ge"], "positions_A": [[0.0, 0.0, 0.999], [0.0, 1.413, 2.996], [1.998, 2.826, 2.996], [1.998, 4.238, 0.999]]}, "structure_after_relaxing": {"cell_A": [[3.996, 0.0, 0.0], [0.0, 5.651, 0.0], [0.0, 0.0, 3.997]], "symbols": ["Ge", "Ge", "Ge", "Ge"], "positions_A": [[0.0, 0.0, 0.999], [-0.0, 1.413, 2.998], [1.998, 2.826, 2.998], [1.998, 4.238, 0.999]]}}, "superlattice_before_relaxing": {"cell_A": [[7.992, 0.0, 0.0], [0.0, 11.302, 0.0], [0.0, 0.0, 31.987]], "symbols": ["Al", "As", "Al", "As", "Ga", "As", "Ga", "As", "Ga", "As", "Al", "As", "Ga", "As", "Ga", "As", "Ga", "As", "Al", "As", "Ga", "As", "Ga", "As", "Ga", "As", "Ga", "As", "Ga", "As", "Ga", "As", "Al", "As", "Al", "As", "Ga", "As", "Ga", "As", "Ga", "As", "Al", "As", "Ga", "As", "Ga", "As", "Ga", "As", "Al", "As", "Ga", "As", "Ga", "As", "Ga", "As", "Ga", "As", "Ga", "As", "Ga", "As", "Ge", "Ge", "Ge", "Ge", "Ge", "Ge", "Ge", "Ge", "Ge", "Ge", "Ge", "Ge", "Ge", "Ge", "Ge", "Ge", "Ge", "Ge", "Ge", "Ge", "Ge", "Ge", "Ge", "Ge", "Ge", "Ge", "Ge", "Ge", "Ge", "Ge", "Ge", "Ge", "Ge", "Ge", "Ge", "Ge", "Ge", "Ge", "Ge", "Ge", "Ge", "Ge", "Ge", "Ge", "Ge", "Ge", "Ge", "Ge", "Ge", "Ge", "Ge", "Ge", "Ge", "Ge", "Ge", "Ge", "Ge", "Ge", "Ge", "Ge", "Ge", "Ge", "Ge", "Ge"], "positions_A": [[0.001, 0.0, 1.0], [0.0, 1.413, 2.999], [1.997, 2.823, 3.001], [1.998, 4.238, 1.001], [7.992, 0.001, 5.003], [7.99, 1.414, 7.002], [1.998, 2.829, 6.998], [1.999, 4.239, 4.998], [7.99, 5.652, 0.997], [0.001, 7.064, 3.0], [2.0, 8.476, 2.999], [1.997, 9.888, 1.0], [7.99, 5.652, 5.003], [7.992, 7.067, 7.0], [1.999, 8.477, 7.0], [1.998, 9.887, 4.999], [3.996, 11.299, 0.998], [3.996, 1.413, 3.0], [5.995, 2.823, 3.001], [5.994, 4.236, 1.001], [3.996, 11.301, 5.002], [3.997, 1.415, 7.0], [5.994, 2.83, 6.998], [5.993, 4.238, 4.999], [3.997, 5.653, 0.997], [3.994, 7.062, 3.001], [5.992, 8.473, 3.0], [5.996, 9.888, 0.999], [3.997, 5.652, 5.003], [3.996, 7.065, 6.999], [5.992, 8.475, 7.0], [5.994, 9.887, 5.001], [0.001, 0.0, 9.0], [0.0, 1.413, 10.999], [1.997, 2.823, 11.001], [1.998, 4.238, 9.001], [7.992, 0.001, 13.002], [7.99, 1.414, 15.001], [1.998, 2.829, 14.998], [1.999, 4.239, 12.998], [7.99, 5.652, 8.997], [0.001, 7.064, 11.0], [2.0, 8.476, 10.998], [1.997, 9.888, 9.0], [7.99, 5.652, 13.002], [7.992, 7.067, 14.999], [1.999, 8.477, 15.0], [1.998, 9.887, 12.999], [3.996, 11.299, 8.998], [3.996, 1.413, 11.0], [5.995, 2.823, 11.001], [5.994, 4.236, 9.0], [3.996, 11.301, 13.001], [3.997, 1.415, 15.0], [5.994, 2.83, 14.998], [5.993, 4.238, 12.999], [3.997, 5.653, 8.997], [3.994, 7.062, 11.001], [5.992, 8.473, 10.999], [5.996, 9.888, 8.999], [3.997, 5.652, 13.003], [3.996, 7.065, 14.998], [5.992, 8.475, 15.0], [5.994, 9.887, 13.001], [0.0, 0.0, 16.999], [0.0, 1.413, 18.997], [1.998, 2.826, 18.997], [1.998, 4.238, 16.999], [0.0, 0.0, 20.996], [0.0, 1.413, 22.994], [1.998, 2.826, 22.994], [1.998, 4.238, 20.996], [0.0, 0.0, 24.993], [0.0, 1.413, 26.991], [1.998, 2.826, 26.991], [1.998, 4.238, 24.993], [0.0, 0.0, 28.989], [0.0, 1.413, 30.988], [1.998, 2.826, 30.988], [1.998, 4.238, 28.989], [0.0, 5.651, 16.999], [0.0, 7.064, 18.997], [1.998, 8.477, 18.997], [1.998, 9.889, 16.999], [0.0, 5.651, 20.996], [0.0, 7.064, 22.994], [1.998, 8.477, 22.994], [1.998, 9.889, 20.996], [0.0, 5.651, 24.993], [0.0, 7.064, 26.991], [1.998, 8.477, 26.991], [1.998, 9.889, 24.993], [0.0, 5.651, 28.989], [0.0, 7.064, 30.988], [1.998, 8.477, 30.988], [1.998, 9.889, 28.989], [3.996, 0.0, 16.999], [3.996, 1.413, 18.997], [5.994, 2.826, 18.997], [5.994, 4.238, 16.999], [3.996, 0.0, 20.996], [3.996, 1.413, 22.994], [5.994, 2.826, 22.994], [5.994, 4.238, 20.996], [3.996, 0.0, 24.993], [3.996, 1.413, 26.991], [5.994, 2.826, 26.991], [5.994, 4.238, 24.993], [3.996, 0.0, 28.989], [3.996, 1.413, 30.988], [5.994, 2.826, 30.988], [5.994, 4.238, 28.989], [3.996, 5.651, 16.999], [3.996, 7.064, 18.997], [5.994, 8.477, 18.997], [5.994, 9.889, 16.999], [3.996, 5.651, 20.996], [3.996, 7.064, 22.994], [5.994, 8.477, 22.994], [5.994, 9.889, 20.996], [3.996, 5.651, 24.993], [3.996, 7.064, 26.991], [5.994, 8.477, 26.991], [5.994, 9.889, 24.993], [3.996, 5.651, 28.989], [3.996, 7.064, 30.988], [5.994, 8.477, 30.988], [5.994, 9.889, 28.989]]}, "superlattice_after_relaxing": {"cell_A": [[7.992, 0.0, 0.0], [0.0, 11.302, 0.0], [0.0, 0.0, 31.987]], "symbols": ["Al", "As", "Al", "As", "Ga", "As", "Ga", "As", "Ga", "As", "Al", "As", "Ga", "As", "Ga", "As", "Ga", "As", "Al", "As", "Ga", "As", "Ga", "As", "Ga", "As", "Ga", "As", "Ga", "As", "Ga", "As", "Al", "As", "Al", "As", "Ga", "As", "Ga", "As", "Ga", "As", "Al", "As", "Ga", "As", "Ga", "As", "Ga", "As", "Al", "As", "Ga", "As", "Ga", "As", "Ga", "As", "Ga", "As", "Ga", "As", "Ga", "As", "Ge", "Ge", "Ge", "Ge", "Ge", "Ge", "Ge", "Ge", "Ge", "Ge", "Ge", "Ge", "Ge", "Ge", "Ge", "Ge", "Ge", "Ge", "Ge", "Ge", "Ge", "Ge", "Ge", "Ge", "Ge", "Ge", "Ge", "Ge", "Ge", "Ge", "Ge", "Ge", "Ge", "Ge", "Ge", "Ge", "Ge", "Ge", "Ge", "Ge", "Ge", "Ge", "Ge", "Ge", "Ge", "Ge", "Ge", "Ge", "Ge", "Ge", "Ge", "Ge", "Ge", "Ge", "Ge", "Ge", "Ge", "Ge", "Ge", "Ge", "Ge", "Ge", "Ge", "Ge"], "positions_A": [[0.001, -0.042, 1.006], [0.0, 1.334, 3.025], [1.999, 2.739, 3.005], [1.998, 4.193, 1.021], [7.992, -0.073, 5.024], [7.991, 1.344, 7.015], [1.998, 2.759, 6.996], [1.999, 4.166, 4.995], [7.99, 5.629, 0.974], [0.003, 6.981, 3.019], [2.001, 8.388, 3.007], [2.003, 9.839, 1.023], [7.991, 5.579, 5.02], [7.992, 6.994, 7.012], [2.0, 8.406, 6.999], [1.998, 9.815, 4.998], [3.996, 11.281, 0.973], [3.996, 1.332, 3.02], [5.993, 2.738, 3.005], [5.994, 4.192, 1.02], [3.996, 11.229, 5.019], [3.997, 1.343, 7.012], [5.994, 2.759, 6.996], [5.993, 4.165, 4.995], [3.997, 5.628, 0.973], [3.994, 6.977, 3.021], [5.991, 8.384, 3.01], [5.989, 9.84, 1.026], [3.998, 5.578, 5.021], [3.996, 6.993, 7.012], [5.992, 8.404, 7.001], [5.994, 9.815, 5.001], [0.001, -0.072, 9.007], [0.0, 1.338, 11.006], [1.998, 2.746, 10.991], [1.998, 4.164, 8.997], [7.992, -0.089, 13.003], [7.991, 1.372, 14.976], [1.998, 2.804, 15.023], [1.999, 4.156, 12.981], [7.991, 5.579, 9.004], [0.003, 6.99, 11.005], [2.0, 8.4, 10.987], [1.996, 9.817, 8.996], [7.99, 5.565, 13.0], [7.992, 7.023, 14.975], [1.998, 8.455, 15.025], [1.998, 9.804, 12.982], [3.997, 11.226, 9.005], [3.996, 1.34, 11.006], [5.995, 2.745, 10.991], [5.994, 4.163, 8.997], [3.996, 11.214, 13.0], [3.997, 1.372, 14.975], [5.994, 2.805, 15.025], [5.994, 4.154, 12.982], [3.997, 5.578, 9.005], [3.994, 6.989, 11.007], [5.993, 8.397, 10.987], [5.997, 9.817, 8.994], [3.998, 5.565, 13.002], [3.996, 7.023, 14.976], [5.994, 8.453, 15.023], [5.994, 9.803, 12.983], [0.0, 0.025, 17.027], [-0.0, 1.5, 18.986], [1.998, 2.913, 19.0], [1.998, 4.265, 16.968], [-0.0, 0.076, 20.983], [-0.0, 1.488, 22.984], [1.998, 2.901, 22.998], [1.998, 4.314, 21.001], [-0.0, 0.076, 24.983], [-0.0, 1.488, 26.98], [1.998, 2.902, 26.998], [1.998, 4.313, 24.997], [-0.001, 0.095, 28.985], [-0.002, 1.436, 31.027], [1.993, 2.85, 30.951], [1.999, 4.326, 28.995], [0.0, 5.676, 17.027], [-0.0, 7.151, 18.985], [1.998, 8.564, 19.0], [1.998, 9.917, 16.968], [-0.0, 5.727, 20.983], [-0.0, 7.138, 22.984], [1.998, 8.552, 22.998], [1.998, 9.965, 21.001], [-0.0, 5.726, 24.984], [-0.0, 7.14, 26.982], [1.997, 8.554, 26.998], [1.997, 9.965, 24.997], [-0.0, 5.738, 28.983], [-0.001, 7.091, 31.016], [1.998, 8.499, 30.95], [1.995, 9.979, 28.994], [3.996, 0.025, 17.026], [3.996, 1.5, 18.986], [5.994, 2.913, 19.0], [5.994, 4.266, 16.968], [3.996, 0.076, 20.983], [3.996, 1.488, 22.984], [5.993, 2.901, 22.998], [5.994, 4.314, 21.001], [3.996, 0.075, 24.984], [3.995, 1.488, 26.982], [5.993, 2.902, 26.998], [5.993, 4.313, 24.997], [3.996, 0.088, 28.984], [3.996, 1.444, 31.015], [5.997, 2.85, 30.949], [5.992, 4.327, 28.994], [3.996, 5.675, 17.027], [3.996, 7.151, 18.986], [5.994, 8.564, 18.999], [5.994, 9.918, 16.966], [3.996, 5.728, 20.983], [3.996, 7.139, 22.984], [5.994, 8.552, 22.998], [5.994, 9.965, 21.0], [3.995, 5.727, 24.984], [3.995, 7.142, 26.98], [5.994, 8.554, 26.999], [5.994, 9.964, 24.997], [3.995, 5.74, 28.98], [3.996, 7.09, 31.015], [5.993, 8.5, 30.954], [5.995, 9.979, 28.996]]}, "run_times": ["r²SCAN+rVV10 relaxation of a strained layer in VASP, 2 runs (4 to 32 atoms): 121 to 810 s each on 16 vCPUs (AMD EPYC, Intel Xeon).", "r²SCAN and HSE06 levels of a strained layer in VASP, 2 runs (4 to 32 atoms): 413 to 1,101 s each on 16 vCPUs (AMD EPYC).", "r²SCAN levels of a strained layer, without and with spin–orbit coupling, in VASP, 2 runs (4 to 32 atoms): 45 to 410 s each on 16 vCPUs (AMD EPYC).", "r²SCAN relaxation of the superlattice in VASP (128 atoms): 1,861 s on 60 vCPUs (AMD EPYC)."]}